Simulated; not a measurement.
{"formula": "NaNpN2", "space_group": "C2/m", "property": "band gap", "method": {"name": "HSE06, without phonons or spin–orbit coupling", "program": "dft", "known_error": "We have no test on such magnets, and in our tests on four magnetic dioxides of actinides HSE06 missed the measured gap by 0.3 eV on average."}, "notes": ["Whether the gap is direct is judged in the zone of the magnetic cell, which is twice as large as the crystal's primitive cell and folds its bands.", "Spin–orbit coupling, which is left out, splits a partly filled f shell, and may change this gap markedly.", "The remaining notes are on the crystal's structure and ground state.", "A partly filled 5f shell has several states in r²SCAN, and a calculation can end in one that is up to 0.1 eV per atom above the lowest, with another gap and another ranking of the magnetic orders. An order of the 5f electrons can distort a crystal far more here than it really does: in our tests it strained a cubic one by 3.5%.", "The ground state's moments on neptunium are the spins alone, without the orbital moments that spin–orbit coupling brings. The real moments on neptunium, and their order, may be quite different, or they may vanish.", "r²SCAN puts the filled 5f levels of neptunium too high and the empty ones too low, so the real gap may be much wider than r²SCAN's.", "r²SCAN can choose the wrong magnetic order, or give one to a crystal that really has none."], "caution": "The crystal's structure or ground state is in some doubt; see the notes after the results.", "structure": {"cell": {"a": 5.851, "b": 3.674, "c": 5.79, "beta": 103.44}, "sites": [["Na", "2a", 0, 0, 0], ["Np", "2d", 0, 0.5, 0.5], ["N", "4i", 0.2615, 0, 0.693]], "relaxed_in": "r²SCAN", "starting_structure": "a calculated one, made by putting other elements into a structure from the Materials Project or the Crystallography Open Database and relaxing it with the learned potential PET-OMat"}, "values": {"band_gap_eV": 2.89, "gap_type": "indirect", "least_direct_gap_eV": 2.95, "band_gap_with_spin_orbit_eV": null}, "ground_state": {"method": "r²SCAN", "program": "dft", "energy_above_hull_meV_per_atom": 0, "band_gap_eV": 1.26, "band_gap_with_spin_orbit_eV": 1.1, "magnetic_order": "antiferromagnetic", "kind_of_order_is_decided_in_this_method": false}, "notes_on_the_results": {"notes": ["HSE06 with spin–orbit coupling isn't set up here for magnets. The change that the coupling makes in r²SCAN would leave a gap of 2.74 eV, but what it does to this partly filled shell there needn't hold in HSE06.", "The remaining notes are on the crystal's structure and ground state.", "The crystal's relaxation began in space group R-3m with 4 atoms in the primitive cell, and didn't keep that symmetry.", "The magnetic order is undecided, since the lowest states are too close to rank with confidence.", "The gap depends on the order: in r²SCAN and on the same k-points, another state, with a net moment of 2.0 μB per formula unit, has a gap that is 0.44 eV narrower.", "Against the structure on which the magnetic orders were first compared, the lowest one's relaxation strains the crystal by up to 7.1% and shifts atoms by up to 0.19 Å."]}, "run_times": {"this_property": ["HSE06 single point with band energies, 2 runs (8 atoms, 54 k-points, bands at 9 k-points, spin-polarised): 81 to 82 s each on 16 vCPUs (AMD EPYC).", "PBEsol+U single point, 2 runs (8 atoms, 24 k-points, spin-polarised): 14 to 20 s each on 4 vCPUs (Intel Xeon).", "PBEsol+U search for the lowest filling of the orbitals (8 atoms, 24 k-points, spin-polarised, light settings): 87 s on 4 vCPUs (Intel Xeon).", "Together these used 52 vCPU-minutes."]}}